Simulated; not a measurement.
{"formula": "Bi2InS4Cl", "space_group": "C2/m", "property": "phonon spectrum", "method": {"name": "harmonic phonons by finite displacements in r²SCAN+rVV10", "program": "The DFT code for the forces and phonopy 4.13 for the interpolation, with our own scripts for the force constants and sums", "known_error": "In our tests of r²SCAN on insulators without moments, the highest optical frequency at Γ, without any longitudinal shift, was typically 1.3% from the measured one (91 crystals) and the entropy at 298 K 1.2% (62), with nine in ten within about 6 and 4%, but one soft polar mode was 30% too low."}, "notes": ["The force constants are from frozen waves at 6 distinct wavevectors, on a superlattice that is at least 7 Å across.", "The LO–TO splitting is from Born charges and ε∞ found by perturbation theory with r²SCAN.", "The sums over the modes are given whether or not the crystal survives to each temperature, and leave out anharmonicity and thermal expansion.", "An instability between the calculated wavevectors could be missed, as could a weak one to a uniform strain.", "The Debye temperature is that of a Debye spectrum with the same mean frequency, and can lie far from the usual one, which rests on the sound waves.", "The dispersion's lines are in the reciprocal axes of the conventional cell, and run from Γ up to the wave that doubles the primitive cell. A point with * is interpolated, which is least sure for the lowest branches, and can make a real mode imaginary. At ζ = 0 the longitudinal modes have their shift for that direction. On a superlattice under 10 Å across, a low mode with * can be off by half or more, as one was in our test of HfVGe. Here the interpolation may well make the lowest modes too soft.", "Wavevectors q are in the reciprocal axes of the conventional cell.", "The vibrations are calculated without spin–orbit coupling, which can shift them with such heavy atoms.", "The remaining notes are on the crystal's structure and ground state.", "Without spin–orbit coupling, the gap in r²SCAN+rVV10 of a compound of Pb, Bi or Po can be far wider than the real one, as it is in PbTe and Bi₂Te₃.", "With spin–orbit coupling a gap in r²SCAN+rVV10 is usually too narrow, so it needn't be nearer the real one than the gap without."], "caution": "Some of these results are doubtful; see the notes after them.", "values": {"has_imaginary_modes": false, "highest_frequency_cm-1": 306, "optical_frequencies_at_gamma_cm-1": [38, 59, 59, 70, 84, 100, 101, 118, 139, 169, 188, 212, 233, 235, 237, 243, 251, 273, 275, 287, 300], "frequencies_at_zone_boundary_cm-1": {"q = (0, 0, 1/2)": [27, 31, 34, 49, 57, 71, 77, 81, 96, 103, 142, 161, 169, 185, 212, 218, 231, 245, 253, 272, 278, 286, 296, 297], "q = (1, 0, 1/2)": [29, 32, 32, 42, 55, 75, 76, 82, 106, 118, 127, 143, 152, 216, 225, 227, 232, 236, 250, 262, 279, 285, 293, 294], "q = (1, 0, 0)": [33, 38, 39, 42, 44, 76, 89, 90, 103, 118, 134, 149, 164, 189, 226, 227, 229, 231, 237, 264, 282, 284, 296, 306], "q = (1/2, 1/2, 1/2)": [36, 39, 53, 66, 70, 77, 100, 103, 115, 118, 142, 150, 187, 210, 211, 228, 240, 246, 246, 260, 270, 277, 293, 294], "q = (1/2, 1/2, 0)": [43, 45, 56, 65, 71, 83, 92, 100, 120, 125, 140, 144, 177, 203, 213, 235, 243, 249, 250, 268, 275, 280, 285, 287]}, "dispersion_cm-1": {"(ζ, 0, 0)": {"ζ = 0": [0, 0, 0, 38, 59, 59, 70, 84, 101, 105, 139, 157, 169, 212, 220, 233, 235, 243, 251, 256, 275, 287, 295, 300], "ζ = 1/4*": [16, 18, 30, 37, 56, 62, 70, 79, 103, 105, 140, 159, 165, 215, 216, 233, 234, 242, 246, 260, 274, 287, 295, 301], "ζ = 1/2*": [27, 31, 36, 49, 58, 65, 72, 74, 105, 109, 139, 158, 161, 206, 220, 231, 232, 238, 241, 263, 276, 287, 295, 304], "ζ = 3/4*": [32, 34, 40, 45, 50, 74, 80, 85, 104, 115, 136, 151, 163, 194, 225, 227, 231, 232, 238, 264, 280, 286, 295, 305], "ζ = 1": [33, 38, 39, 42, 44, 76, 89, 90, 103, 118, 134, 149, 164, 189, 226, 227, 229, 231, 237, 264, 282, 284, 296, 306]}, "(0, ζ, 0)": {"ζ = 0": [0, 0, 0, 38, 59, 59, 74, 84, 100, 118, 127, 139, 188, 212, 233, 235, 237, 240, 251, 273, 275, 280, 287, 300], "ζ = 1/4*": [19, 41, 52, 61, 62, 80, 81, 104, 108, 123, 129, 131, 182, 197, 225, 232, 246, 255, 262, 262, 272, 282, 285, 290], "ζ = 1/2*": [44, 45, 55, 63, 70, 82, 96, 103, 119, 122, 139, 145, 184, 186, 228, 237, 241, 246, 250, 262, 276, 280, 284, 291], "ζ = 3/4*": [37, 38, 49, 66, 71, 74, 79, 101, 117, 123, 131, 151, 195, 196, 221, 223, 235, 239, 251, 259, 274, 276, 292, 294], "ζ = 1": [33, 38, 39, 42, 44, 76, 89, 90, 103, 118, 134, 149, 164, 189, 226, 227, 229, 231, 237, 264, 282, 284, 296, 306]}, "(0, 0, ζ)": {"ζ = 0": [0, 0, 0, 38, 59, 70, 74, 84, 100, 101, 139, 163, 169, 194, 212, 233, 235, 243, 251, 272, 275, 282, 291, 300], "ζ = 1/8*": [10, 11, 21, 38, 57, 70, 73, 85, 100, 101, 140, 162, 169, 193, 212, 230, 234, 243, 251, 272, 277, 282, 290, 300], "ζ = 1/4*": [18, 21, 37, 40, 55, 70, 71, 86, 98, 102, 141, 161, 169, 190, 212, 225, 233, 244, 252, 272, 278, 285, 291, 300], "ζ = 3/8*": [25, 28, 35, 50, 55, 71, 72, 85, 96, 103, 142, 161, 169, 186, 212, 220, 232, 245, 253, 272, 278, 286, 293, 299], "ζ = 1/2": [27, 31, 34, 49, 57, 71, 77, 81, 96, 103, 142, 161, 169, 185, 212, 218, 231, 245, 253, 272, 278, 286, 296, 297]}}, "density_of_states": {"bin_width_cm-1": 20, "percent_of_modes": [1, 6, 9, 9, 6, 7, 8, 4, 1, 5, 4, 10, 9, 9, 11, 0]}, "mean_frequency_cm-1": 165, "mean_frequency_by_element_cm-1": {"Bi": 72, "In": 116, "S": 234, "Cl": 126}, "debye_temperature_of_the_mean_frequency_K": 317, "widest_gap_cm-1": 0, "zero_point_energy_meV_per_atom": 30.7, "vibrational_free_energy_meV_per_atom": {"50 K": 30, "100 K": 24, "200 K": 2, "298 K": -31, "600 K": -175, "1000 K": -424}, "vibrational_entropy_J_per_K_mol_atoms": {"50 K": 6.1, "100 K": 14.4, "200 K": 27.6, "298 K": 36.6, "600 K": 53.4, "1000 K": 66.0}, "isochoric_heat_capacity_J_per_K_mol_atoms": {"50 K": 8.5, "100 K": 15.8, "200 K": 21.7, "298 K": 23.3, "600 K": 24.5, "1000 K": 24.8}, "isochoric_specific_heat_at_298_K_J_per_g_K": 0.268, "mean_on_site_force_constant_N_per_m": {"Bi": 98, "In": 116, "S": 109, "Cl": 36}, "rms_displacement_along_one_axis_at_298_K_Å": null, "rms_displacement_along_one_axis_at_0_K_Å": null, "rms_displacement_by_axis_at_298_K_Å": null}, "structure": {"cell": {"a": 12.382, "b": 3.908, "c": 8.47, "beta": 115.01}, "sites": [["Bi", "4i", 0.2035, 0, 0.7234], ["In", "2a", 0, 0, 0], ["S", "4i", 0.1623, 0, 0.3179], ["S", "4i", 0.3749, 0, 0.0549], ["Cl", "2d", 0, 0.5, 0.5]], "relaxed_in": "r²SCAN+rVV10", "starting_structure": "a calculated one from the Materials Project"}, "ground_state": {"method": "r²SCAN+rVV10", "program": "dft", "energy_above_hull_meV_per_atom": 0, "magnetic_order": "none"}, "notes_on_the_results": {"notes": ["No mode is imaginary at the wavevectors that were calculated. Between them the interpolation dips to 16i cm⁻¹ in a few modes, which is probably its own error. Calculated directly at q = (1/8, 1/8, 0), where it gave 13i, the lowest mode is 22 cm⁻¹.", "The optical frequencies at Γ are without the shift of the longitudinal modes, which takes none above the highest.", "The zone's boundary is listed only where a wave doubles the cell. The softest mode there has 67% of its kinetic energy on Bi, 18% on S and 16% on In.", "The spectrum has no gap wider than 6 cm⁻¹.", "The displacements are unsettled and may be far off, and the sums at 50 to 200 K are less sure than the rest, since they rest on the longest waves, which the interpolation makes too soft."]}, "run_times": {"this_property": ["r²SCAN+rVV10 single point (8 atoms, 160 k-points): 17 s on 4 vCPUs (AMD EPYC).", "r²SCAN+rVV10 single point, 86 runs: from 8 s (8 atoms, 160 k-points) to 1.9 min (64 atoms, 20 k-points) on 16 vCPUs (AMD EPYC), summing to 38 min.", "r²SCAN DFPT permittivity and Born charges with their ground state (8 atoms, 108 k-points, further k-points of its own for the field's response): 46 s on 16 vCPUs (AMD EPYC).", "phonopy, phonon spectrum and thermal properties from given force constants (8 atoms): 2 s on 4 vCPUs (AMD EPYC).", "phonopy, phonon density of states from given force constants (8 atoms): 2 s on 4 vCPUs (AMD EPYC).", "phonopy, phonon dispersion from given force constants (8 atoms): 2 s on 4 vCPUs (AMD EPYC).", "Together these used 10 vCPU-hours."]}}